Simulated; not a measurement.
{"step": "TiHCl3* + H* → TiCl3* + H2*", "face": "Al₃Ti(110)", "about": "Part of a network of reactions for the thermal atomic layer deposition of Al3Ti on itself. The slab was cut from the crystal at rev-vdW-DF2's lattice (a = 3.833, c = 8.610 Å), and is 8.1 Å thick, with its lowest 57% of atoms held and Al outermost. In rev-vdW-DF2 it had the lowest surface energy of 23 endings of 9 low-index faces that aren't polar, each in its smallest cell, at chemical potentials midway between those of the film's equilibria with its two neighbouring solids. In rev-vdW-DF2's tests of this slab with Cl, CO and an adatom, a finer k-mesh than the energies' moved an energy of adsorption by up to 0.03 eV (1.9%), a wider cell (where the site was the same) by 0.007 eV (0.5%), and more held layers by 0.07 eV (4.5%), where the percentages are of those energies' mean size.", "method": "Plane-wave PAW DFT in our DFT code. rev-vdW-DF2 made the structures and vibrations, from starts that learned potentials proposed, and r²SCAN+rVV10, optB88-vdW and RPBE are single points on those structures. optB88-vdW is close kin to rev-vdW-DF2, so their agreement shows little, and RPBE has no dispersion, so it binds large fragments too weakly. A star marks what is adsorbed. Each fragment is alone in its cell on a clean face, where a film that grows is crowded and rough. Energies are electronic, with no zero-point energy unless they say so. The slab is Al66Ti18, with its lowest 48 atoms held, in a cell of 1.40 nm² by 25 Å, with a dipole correction. Its k-mesh is 2×2 shifted for structures and 3×3 shifted for energies, which are extrapolated from a Gaussian smearing of 0.2 eV. Each energy had a search for lower electronic states. rev-vdW-DF2's also tested for a magnet, and the other methods have spin only where it found one. Wavenumbers are with the slab held still, so by the reduced mass the stretch of a bond to one of its atoms is too low, by up to about half where that atom is much the lighter. Reactants and products are each at their lowest found, and apart, from runs that aren't among those timed here. For a metal complex that any cycle doses, a whole silane, H2, O2, O3 and N2O, that is only among the forms in which it lands from the gas. Atoms count as bonded within 1.22 times the sum of their covalent radii plus 0.1 Å, and hollows of different stacking aren't told apart.", "search": "The learned potential PET-MAD began 18 scans and 40 guesses with the bonds half made, and refined the lowest, which it also tried at 24 other places. Another learned potential climbed from 32 copies of the lowest tops. DFT tried 1 of the lowest paths, and a lower one may exist. Moves between sites and conformers are taken to be faster than the step. One calculator jumped between all these structures, which is the likely cause of any warning on its trajectory's energy.", "known_errors": ["Against 15 barriers of small molecules on Ru, Rh, Ir and NiAl, derived from measurements (three are those of functionals that match molecular beams, one of them RPBE), the mean absolute error was 0.41 eV (46% of the mean size) in rev-vdW-DF2, 0.50 (55%) in r²SCAN+rVV10, 0.35 (39%) in optB88-vdW and 0.16 (18%) in RPBE. On average rev-vdW-DF2 put the 7 from the gas 0.56 eV (77%) too low, the 5 splittings on the surface 0.29 eV (31%) too low and the 3 recombinations 0.28 eV (22%) too high. In rev-vdW-DF2, 29 differences between them of over 0.2 eV (0.87 on average) were 58% off, and 86% had the right sign. So rev-vdW-DF2 missed our pass mark (0.2 eV and 25%, with differences under 50% off and 85% right in sign). RPBE met it. Trends between faces are barely tested. No measured case had a halogen, a precursor or a large ligand, or was on Mo or a silicide.", "In all 26 whole reactions that were checked against tabulated enthalpies (of metal halides, carbonyls and RuO₄), all four methods put the way from the gaseous precursor to the film too far uphill, by a mean 1.6 to 1.9 eV a molecule (47% to 57% of the mean size). Their spread doesn't show this error, and how it's shared among the steps is unknown.", "A random 162 steps were searched again on PET-MAD alone, about three times as hard and from another seed. In rev-vdW-DF2 its top was over 0.1 eV lower (about 14% of a typical barrier) in 24, and that much higher in 11. Only 10 of the lower ones were converged saddles that lead to the products, and those were at most 0.5 eV lower.", "As a test of the program alone, VASP made r²SCAN+rVV10 single points on the same structures for 1099 steps of smaller fragments without spin. Its barriers differed from our DFT code's by a mean 0.004 eV (0.6% of their mean size), and by at most 0.03."], "outcome": "The top is a saddle that was converged on DFT's forces, with a negative curvature along its mode. DFT relaxations from its two sides gave the structures before and after it. Those could stop at 0.05 eV/Å, so either may be a shelf and no true minimum. It's the highest point of a path of several stages, not all of which DFT followed.", "top_above_the_reactants_eV": {"rev-vdW-DF2": 0.91, "r²SCAN+rVV10": 0.93, "optB88-vdW": 0.92, "RPBE": 0.81, "range": "0.12 eV, 13% of their mean size (0.02 eV without RPBE)"}, "reaction_energy_eV": {"rev-vdW-DF2": 0.65, "r²SCAN+rVV10": 0.62, "optB88-vdW": 0.63, "RPBE": 0.37, "range": "0.28 eV, 49% of their mean size (0.03 eV without RPBE)", "signs": "agree"}, "rates": {"about": "By transition-state theory, at kT/h over the highest in free energy of the top and the two sides, with no tunnelling, diffusion or count of equivalent paths. Where two fragments meet, a constant is per site, and is to be multiplied by both coverages. The adsorbate's atoms vibrate harmonically on a rigid slab, with imaginary modes and those under 50 cm⁻¹ raised to that, which understates the entropy of what is loosely bound.", "°C": [200, 300, 400], "forward": {"rev-vdW-DF2_zero_point_change_to_the_top_eV": -0.05, "rev-vdW-DF2_prefactor_over_the_top_at_300_°C_per_s": "1.6e+13", "log10_rate_constant_per_s": {"rev-vdW-DF2": [3.9, 5.6, 6.8], "r²SCAN+rVV10": [3.8, 5.5, 6.7], "optB88-vdW": [3.8, 5.5, 6.7], "RPBE": [5.1, 6.6, 7.6], "range": [1.3, 1.1, 0.9], "range_without_RPBE": [0.1, 0.1, 0.1]}}, "backward": {"rev-vdW-DF2_zero_point_change_to_the_top_eV": 0.03, "rev-vdW-DF2_prefactor_over_the_top_at_300_°C_per_s": "3.3e+09", "log10_rate_constant_per_s": {"rev-vdW-DF2": [6.6, 6.9, 7.2], "r²SCAN+rVV10": [6.1, 6.5, 6.8], "optB88-vdW": [6.3, 6.7, 7.0], "RPBE": [4.8, 5.5, 5.9], "range": [1.8, 1.4, 1.3], "range_without_RPBE": [0.5, 0.4, 0.4]}}}, "in_rev-vdW-DF2": {"apart": {"TiHCl3*": "Ti to 4 Al and 1 Ti; Cl to 1 Al (×3); H to 1 Al", "H*": "H to 2 Al and 1 Ti", "TiCl3*": "Ti to 4 Al and 1 Ti; Cl to 1 Al (×3)", "H2*": "no bond to the slab"}, "along_the_path": {"before": {"eV_against_the_top_on_the_structures_mesh": -0.02, "parting_Ti1–H5_Å": 1.83, "forming_H5–H6_Å": 1.6, "bonded": "Ti to 4 Al and 1 Ti; Cl to 1 Al (×3); H to 1 Al"}, "top": {"eV_against_the_top_on_the_structures_mesh": 0.0, "parting_Ti1–H5_Å": 1.82, "forming_H5–H6_Å": 1.25, "bonded": "Ti to 4 Al and 1 Ti; Cl to 1 Al (×3); H to 1 Al"}, "after": {"eV_against_the_top_on_the_structures_mesh": -0.13, "parting_Ti1–H5_Å": 2.02, "forming_H5–H6_Å": 0.81, "bonded": "Ti to 4 Al and 1 Ti; Cl to 1 Al (×3)"}}, "at_the_top": {"bonds_to_the_slab_Å": {"Ti1–Al(s)": [2.75, 2.96, 3.04, 3.15], "Ti1–Ti(s)": [2.92], "Cl2–Al(s)": [2.33], "Cl3–Al(s)": [2.34], "Cl4–Al(s)": [2.34], "H5–Al(s)": [1.86]}, "own_bonds_Å": {"Ti1–Cl2": 2.44, "Ti1–Cl3": 2.5, "Ti1–Cl4": 2.44, "Ti1–H5": 1.82, "Ti1–H6": 1.73}, "bader_charge_e": -1.69, "bader_charges_e": {"Ti1": 1.35, "Cl2": -0.75, "Cl3": -0.78, "Cl4": -0.76, "H5": -0.51, "H6": -0.24}, "work_function_eV": {"clean": 4.3, "with_it": 4.75}, "d_band_centre_of_the_bonded_atoms_when_clean_eV": 1.23, "largest_move_of_a_slab_atom_Å": 0.13, "wavenumbers_cm-1": "589i 51 73 82 128 137 151 172 190 199 243 271 302 598 688 835 1400 1593", "structure_Å": "Ti1 0.00 0.00 1.62; Cl2 1.62 -1.65 2.39; Cl3 1.66 1.71 2.39; Cl4 -1.67 1.67 2.25; H5 -1.13 -1.40 1.88; H6 -0.88 -0.73 2.91; Ti(s) 0.18 0.17 -1.29; Al(s) -1.21 -1.96 0.11; Al(s) 1.57 2.29 0.12; Al(s) 1.57 -1.98 0.08; Al(s) -1.20 2.31 0.05"}}, "doubts": ["Some of these results are doubtful; see the notes after them."], "notes_on_the_results": {"doubts": ["TiCl3* has a moment in r²SCAN+rVV10 that differs from rev-vdW-DF2's by over 2 μB, so that energy may include the slab's own magnetism."]}, "run_times": ["a search for a fragment's poses with the learned potential PET-MAD (89 atoms): 664 s on 16 vCPUs (Intel Xeon).", "a search for a step's saddles with the learned potential PET-MAD (90 atoms): 1,417 s on 16 vCPUs (AMD EPYC).", "rev-vdW-DF2 search for a saddle and its ends in our DFT code, with the learned potential PET-MAD choosing the steps (90 atoms): 455 s on 16 vCPUs (AMD EPYC).", "rev-vdW-DF2 relaxation of a slab in our DFT code (84 atoms): 22 s on 16 vCPUs (AMD EPYC).", "rev-vdW-DF2 single point on a slab in our DFT code, with a search for lower electronic states, 3 runs (84 to 90 atoms): 16 to 256 s each on 16 vCPUs (AMD EPYC, Intel Xeon).", "r²SCAN+rVV10 single point on a slab in our DFT code, with a search for lower electronic states, 2 runs (84 to 90 atoms): 85 to 87 s each on 16 vCPUs (AMD EPYC).", "optB88-vdW single point on a slab in our DFT code, with a search for lower electronic states, 2 runs (84 to 90 atoms): 23 to 30 s each on 16 vCPUs (AMD EPYC).", "RPBE single point on a slab in our DFT code, with a search for lower electronic states, 2 runs (84 to 90 atoms): 21 to 24 s each on 16 vCPUs (AMD EPYC).", "searches for saddles and their ends with a learned potential, and not DFT (90 atoms): 25 s on one shared H100.", "rev-vdW-DF2 force constants of an adsorbate by finite differences in our DFT code (90 atoms): 1,319 s on 16 vCPUs (Intel Xeon)."]}